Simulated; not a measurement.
{"formula": "Cu2GeO4", "space_group": "I4_1/amd", "property": "surface energy and band edges", "of": {"face": "(0 0 1)", "termination": "half a plane of Cu, with 2 O at 0.19 Å beneath it as cut"}, "method": {"name": "r²SCAN on a slab, with HSE06 for the band edges that are marked so", "program": "dft", "known_error": "Magnets with a gap are untested, and on ten faces of other crystals ionisation energies were on average 0.8 eV too low in r²SCAN and 0.4 eV off in HSE06, and up to 1.7 and 1.1 too low."}, "notes": ["The slab was started in the crystal's magnetic order, and no other was tried at the face.", "The band edges are the crystal's own, and leave out the face's states in the gap.", "The moments are sizes, for each element's outermost atoms, however deep those lie. Each is within a sphere whose radius is about 0.4 of its atom's shortest bond, so a change in that bond at the face changes the value by that alone.", "The cut leaves half of one plane on each side, and a face that ends in a whole plane can have very different values.", "The cut breaks 13.0 Cu–O (1.94 Å) bonds per nm², besides 19.4 Cu–O (2.65 Å) contacts, for the two new faces together.", "The slab's atoms weren't shaken in DFT, so any distortion that orders the orbitals at the face may have been missed. In our tests with a U on six faces whose ions have a choice of orbitals, shaking lowered two surface energies, by 12 and 23%.", "The slab is bare and stoichiometric. A learned potential (PET-OMat) chose its cut and starting positions, from which r²SCAN relaxed it, with its middle held. A reconstruction may have been missed.", "The remaining notes are on the crystal's structure and ground state.", "r²SCAN can choose the wrong magnetic order, or give one to a crystal that really has none."], "caution": "Some of these results are doubtful; see the notes after them.", "structure": {"origin_choice": 2, "cell": {"a": 5.556, "c": 9.809}, "sites": [["Cu", "8c", 0, 0, 0], ["Ge", "4b", 0, 0.25, 0.375], ["O", "16h", 0, 0.0094, 0.73]], "relaxed_in": "r²SCAN", "starting_structure": "a calculated one from the Materials Project", "slab": {"atoms": 140, "thickness_A": 24.5, "surface_cell": {"a": 7.86, "b": 7.86, "gamma": 90.0}}}, "values": {"surface_energy_J_per_m2": 1.23, "ionisation_energy_eV": 8.55, "electron_affinity_eV": 6.96, "ionisation_energy_hse06_eV": 9.93, "electron_affinity_hse06_eV": 5.94, "gap_at_face_eV": 1.02, "filled_surface_states_above_valence_top_eV": 0.57, "tensile_surface_stress_averaged_over_directions_N_per_m": -1.0, "outer_atoms_move_out_from_slab_middle_A": {"Cu": -0.81}, "moment_within_spheres_of_topmost_atoms_μB": {"Cu": 0.57}, "their_moment_within_spheres_in_the_crystal_μB": {"Cu": 0.67}}, "ground_state": {"method": "r²SCAN", "program": "dft", "energy_above_hull_meV_per_atom": 42, "magnetic_order": "antiferromagnetic"}, "notes_on_the_results": {"notes": ["Relaxing forms new Cu–O bonds of 1.98 Å in place of severed ones.", "It moves Cu atoms by up to 1.1 Å, so the values are of a face that has rearranged, and may no longer end as it was cut.", "Another cut of this face, which the learned potential puts about as low or lower, wasn't calculated to the end or failed a check.", "The remaining notes are on the crystal's structure and ground state.", "Without a U, the gap in r²SCAN of a compound with moments on an open d shell can be several times too narrow."]}, "run_times": {"this_property": ["The learned potential PET-OMat, first guess at the structure, which DFT may not use (28 atoms): 8 s on 4 vCPUs (Intel Xeon).", "The learned potential PET-OMat, screening and relaxations of candidate slabs, 4 runs: from 85 s (at most 96 atoms, 1 face) to 10 min (at most 184 atoms, 8 faces) on 16 vCPUs, summing to 17 min.", "r²SCAN relaxation in a fixed cell, 8 runs (spin-polarised, cell with vacuum): from 8.4 min (56 atoms, 9 k-points, 6 steps) to 1.7 h (140 atoms, 9 k-points, 6 steps) on 16 vCPUs, summing to 5.4 h.", "r²SCAN single point, 15 runs (spin-polarised): from 35 s (28 atoms, 5×5×5 k-mesh) to 22 min (84 atoms, 25 k-points, cell with vacuum) on 16 vCPUs, summing to 1.8 h.", "r²SCAN single point (28 atoms, 45 k-points, spin-polarised): 51 s on 4 vCPUs (AMD EPYC).", "r²SCAN single point (140 atoms, 16 k-points, spin-polarised, cell with vacuum): 30 min on 32 vCPUs (AMD EPYC).", "r²SCAN single point with band energies, 3 runs (spin-polarised, cell with vacuum): from 21 min (84 atoms, 20 k-points, bands at 16 k-points) to 62 min (84 atoms, 25 k-points, bands at 20 k-points) on 16 vCPUs, summing to 2.4 h.", "r²SCAN single point with band energies (28 atoms, 32 k-points, bands at 1 k-point, spin-polarised): 40 s on 4 vCPUs (AMD EPYC).", "r²SCAN single point with band energies (140 atoms, 16 k-points, bands at 20 k-points, spin-polarised, cell with vacuum): 40 min on 32 vCPUs (AMD EPYC).", "HSE06 single point with band energies (28 atoms, 32 k-points, bands at 4 k-points, spin-polarised): 7.8 min on 16 vCPUs (AMD EPYC).", "HSE06 single point, unfinished (56 atoms, 9 k-points, spin-polarised, cell with vacuum): 20 h on 16 vCPUs (AMD EPYC).", "HSE06 single point, unfinished (84 atoms, 9 k-points, spin-polarised, cell with vacuum): 20 h on 32 vCPUs (AMD EPYC).", "HSE06 single point (84 atoms, 4 k-points, spin-polarised, cell with vacuum): 75 min on 32 vCPUs (AMD EPYC).", "HSE06 single point (56 atoms, 9 k-points, spin-polarised, cell with vacuum): 91 min on 16 vCPUs (AMD EPYC).", "Together these used 1221 vCPU-hours.", "These runs were for 4 cuts of its faces together."]}}